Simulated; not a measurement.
{"formula": "Na2PbI4", "space_group": "Cmmm", "property": "point defect", "of": {"defect": "Na on Pb's site"}, "method": {"name": "r²SCAN+rVV10 supercell at one k-point, searched from several starting structures in PBEsol, corrected for its size, and set against HSE06's band edges", "program": "VASP 6.6.1, with our DFT code for the band edges and the permittivity, and pydefect 0.10.1 for the correction"}, "notes": ["Charges from +1 to −1 were calculated, in a supercell of 56 atoms whose images lie 12.8 Å apart. There, at one mean-value k-point, away from Γ, VASP relaxed eight defect structures with PBEsol, and then, with r²SCAN+rVV10, the best at each charge that the defect held. A relaxation stops, often at its first step in the second functional, once it is predicted to gain under 4 meV more in the first or 8 meV in the second, and that gain is counted. One that runs out of steps may have up to 50 meV left. The size correction (after Kumagai and Oba) uses a static permittivity of 6.7 to 13.7 by axis.", "Only the nearest neighbours are listed, so longer bonds may be left out. In such a compound of Pb, HSE06's gap may be too wide as well as too narrow, and the levels' depths err with it. The edges' error also passes into the formation energies of charged states, and of those with a shallow or localised carrier.", "The remaining notes are on the crystal's structure and ground state.", "Without spin–orbit coupling, the gap in r²SCAN+rVV10 of a halide of Tl or Pb is typically about 10% too narrow.", "With spin–orbit coupling a gap in r²SCAN+rVV10 is usually too narrow, so it needn't be nearer the real one than the gap without."], "caution": "Some of these results are doubtful; see the notes after them.", "structure": {"cell": {"a": 8.981, "b": 12.824, "c": 4.543}, "sites": [["Na", "4e", 0.25, 0.25, 0], ["Pb", "2c", 0.5, 0, 0.5], ["I", "4g", 0.2434, 0, 0], ["I", "4j", 0, 0.2481, 0.5]], "relaxed_in": "r²SCAN+rVV10", "starting_structure": "a calculated one from the Alexandria database"}, "values": {"host_band_gap_eV": 3.57, "stable_charges": [0, -1], "further_charges_may_be_stable": true, "transition_levels": [{"charges": "0/-1", "above_valence_band_eV": null, "below_conduction_band_eV": null}], "formation_energy_with_fermi_level_at_valence_band_top_eV": {"0": null, "-1": 2.22}, "formation_energy_with_fermi_level_in_mid_gap_eV": 0.44, "growth_for_these_energies": {"favours_the_defect": "most", "chemical_potentials_from_elements_at_0_K_eV": {"Na": -1.88, "Pb": -0.08}, "in_equilibrium_with": ["I₂ gas at 1000 K and 1 bar", "solid NaI from the Materials Project", "solid PbI₂ from the Materials Project"]}, "opposite_growth": {"chemical_potentials_from_elements_at_0_K_eV": {"Na": -1.85, "Pb": 0.0}, "in_equilibrium_with": ["elemental Pb", "solid NaI from the Materials Project", "solid PbI₂ from the Materials Project"], "adds_to_formation_energy_eV": 0.04}}, "ground_state": {"method": "r²SCAN+rVV10", "program": "our DFT code", "energy_above_hull_meV_per_atom": 2, "magnetic_order": "none"}, "notes_on_the_results": {"notes": ["Aligned by the mean electrostatic potential, HSE06's valence-band top lies 0.26 eV below r²SCAN+rVV10's, and its conduction-band bottom 0.12 eV above r²SCAN+rVV10's, whose gap is 3.18 eV with the supercell's settings. These values leave out spin–orbit coupling, which narrows the ground state's gap by 0.64 eV. Unless it is said below, a deep level stays put while those edges move, so its depth changes by that edge's shift.", "The level (0/−1) isn't settled: at a charge of 0, the search for a trapped hole found only one that has at most a quarter of its orbital on any one atom, and whose depth this method can't give. Such a carrier can still be a small polaron that one atom shares with its neighbours. By r²SCAN or r²SCAN+rVV10, with the self-interaction taken out, most that we examined had over two thirds of their orbital on seven atoms. It isn't known whether the defect can turn positive.", "At a charge of −1, it has 6 I at 3.22 Å, where Pb had 6 I at 3.23 Å.", "These energies put the crystal 2 meV per atom above its competing phases of other formulas, which is within the functional's error, so it is taken as level with them, which narrows the chemical potentials' range or fixes them.", "These further numbers aren't settled. A state at a charge of 0 isn't counted, since a carrier might trap itself more deeply. If it is counted, then by r²SCAN+rVV10's own states, at +1, 0 and −1, (0/−1) lies 0.13 eV above the valence-band top. A carrier in a wide orbital is counted from its band edge there, and moves with it from r²SCAN to HSE06. The energy of a hole in a wide orbital depends on the cell. At its one k-point, the perfect crystal's highest filled level lies 0.06 eV below the valence-band top. At a charge of 0 the search for a trapped hole found one that is bound by 0.65 eV, but only 22% of it lies on its leading atom. The distortion that traps the hole costs 0.39 eV, so that its light would peak at 2.53 eV.", "These numbers aren't settled, and are only for information. With the Fermi level at the valence-band top, the formation energy came out at 2.08 eV or less at a charge of 0. A bound isn't a run's energy, but that of the next charge with a weakly bound carrier added.", "With the Fermi level at the valence-band top, the formation energy is 2.22 eV at a charge of +1. By these runs that charge is never stable, and in a larger cell the defect may not keep it.", "I₂ is taken as no richer than at 1000 K and 1 bar, and all else is at 0 K. With the Fermi level less than 1.35 eV below the conduction-band bottom its energy is below zero, so it would form until it had pushed the Fermi level back."], "on_the_method": {"known_error": "This sort of defect wasn't checked systematically, but donors' levels deeper than 0.1 eV were 0.4 eV from measured ones on average, and anion vacancies' 0.6 eV; formation energies were 0.5 eV off for Schottky and Frenkel pairs, nearly all in halides, and a like calculation of neutral oxygen vacancies was 0.8 eV off."}}, "run_times": {"this_property": ["Our DFT code, r²SCAN single point, 2 runs (7 atoms): 7 s (32 k-points) and 9 s (144 k-points) on 4 vCPUs (Intel Xeon).", "Our DFT code, r²SCAN single point with band energies, 3 runs (7 atoms): from 6 s (105 k-points, bands at 4 k-points) to 9 s (32 k-points, bands at 64 k-points) on 4 vCPUs, summing to 22 s.", "Our DFT code, HSE06 single point with band energies (7 atoms, 36 k-points, bands at 5 k-points): 66 s on 16 vCPUs (Intel Xeon).", "Our DFT code, r²SCAN DFPT Γ-point phonons, permittivity and Born charges with their ground state (7 atoms, 32 k-points, 150-point k-mesh for the density and further k-points of its own for the field's response): 26 s on 16 vCPUs (Intel Xeon).", "pydefect, finite-size charge corrections, 14 runs: 2 to 4 s each on 4 vCPUs (AMD EPYC), summing to 32 s.", "Its runs, timed or not, include those on the perfect crystal, and any on an element, but not those behind its hull of competing phases."]}}